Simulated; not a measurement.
{"molecule": "ZrCl(NH2)", "what": "How amidochlorozirconium ionises, takes up an electron and breaks into ions, in the gas", "formula": "H2ClNZr", "ligands": {"NH2": "amido"}, "about": "Each species is calculated as one molecule in vacuum, in its lowest form found. Molecules are chosen to fill series, and some have never been made.", "series": ["The ions of MCl(NH2), in the gas", "The ions of Zr(NH2)X, in the gas", "The ions of ZrClX, in the gas", "The ions of ZrClₙ(NH2), in the gas", "The ions of ZrCl₂₋ₙ(NH2)ₙ, in the gas", "The ions of ZrCl(NH2)ₙ, in the gas", "Ions by the loss of Cl from MCl(NH2), in the gas", "Ions by the loss of X from Zr(NH2)X, in the gas", "Ions by the loss of Cl from ZrClX, in the gas", "Ions by the loss of Cl from ZrClₙ(NH2), in the gas", "Ions by the loss of Cl from ZrCl(NH2)ₙ, in the gas", "Ions by the loss of NH2 from MCl(NH2), in the gas", "Ions by the loss of NH2 from Zr(NH2)X, in the gas", "Ions by the loss of X from ZrClX, in the gas", "Ions by the loss of NH2 from ZrClₙ(NH2), in the gas", "Ions by the loss of NH2 from ZrCl(NH2)ₙ, in the gas"], "method": {"program": "PySCF 2.15.1, with density fitting. Our own code converges most of its orbitals, by direct minimisation, moves the atoms, and does some of its sums in a faster order.", "structures": "Relaxed in ωB97X-D3(BJ) and def2-TZVP (def2-SVP on C and H past 12 atoms), with core potentials beyond Kr, and with diffuse s and p functions for an anion. Differences of its forces gave the harmonic vibrations. Hirshfeld's charges and spins rest on spherical, spin-restricted Hartree–Fock atoms in their ground configurations, with fractional fillings.", "search": "A neutral's shapes, conformers and spins were searched with the learned potential OrbMol-v2, and then with DFT. Each ion was relaxed in its likely spins, first in def2-SVP, from the neutral's structure, from forms that the potential proposed and, with up to 8 atoms, from stretched and bent ones. It's the lowest form that any start reached, even if its bonds changed. Other isomers weren't searched for, and may lie lower.", "energies": "Differences of single points on those structures, with all electrons and scalar relativity (X2C), in x2c-TZVPPall with diffuse s, p and d functions (on H, x2c-TZVPall with a diffuse s). Each electronic state is the lowest found in ωB97X-D3(BJ), and the other methods start from it. Open shells are unrestricted, and so is a singlet where that was found to lower it. The main method is ωB97M-V, whose VV10 term is added after convergence, and B2GP-PLYP is a double hybrid. Each species has the spin that is lowest in ωB97M-V, unless all three other functionals put another lower. PBE0, and r²SCAN more so, tend to spread a hole or an extra electron too widely, which makes such ions too stable. An anion counts only if it holds its electron, in ωB97M-V and at its own structure, since the energy of one that doesn't depends on the basis.", "CCSD(T)": "On BHandHLYP's determinant of the same state, in x2c-QZVPPall with diffuse s to f functions (on H, x2c-TZVPPall with diffuse s and p). The empty orbitals are cut to the natural ones with fillings over about 10⁻⁴, and MP2 adds the rest. The valence is correlated, with the outer core of groups 1 to 12 and the filled d shell of groups 13 and 14. It isn't extrapolated to a complete basis.", "shared_terms": "Every method's value includes the same spin–orbit shift, from two-component X2C with Boettger's screening, in a split-valence basis, with 30% exact and 70% non-collinear Slater exchange, whose spin part is scaled where a transition metal's spin would otherwise change. In tests that scaling itself lowered a state by up to 0.14 eV (2% of an ionisation energy), and which states had it isn't recorded. The shift can also miss much of a degenerate level's lowering, which matters most in small radicals of heavy metals. Adiabatic values and thresholds are for 0 K, with the same unscaled zero-point energies. Vertical ones have none. An affinity is positive where the anion lies below the neutral.", "neutrals_whose_search_was_refined_in_PBE0-D3(BJ)_in_dft": ["ZrCl", "NH2"]}, "checks_against_measurements": ["On 24 measured vertical ionisation energies of transition metals' compounds (d⁰ and d¹⁰ halides and oxides, metallocenes and two carbonyls), ωB97M-V is off by a mean of 0.22 eV (2.3%), which passes the limit of 5% that was set beforehand, as do its trends. It had no case like this one, so this counts as unchecked.", "On 23 measured adiabatic ionisation energies of transition metals' compounds (small oxides, carbonyls, Cp compounds and three monofluorides), ωB97M-V is off by a mean of 0.22 eV (2.9%), which passes the limit of 5% that was set beforehand, as do its trends. It had no case like this one, so this counts as unchecked.", "On 36 measured adiabatic electron affinities of transition metals' compounds (mostly oxides and carbonyls, with only two halides), ωB97M-V is off by a mean of 0.20 eV (9.8%), which passes the limit of 12% that was set beforehand, as do its trends. It had no case like this one, so this counts as unchecked.", "On 14 measured vertical detachment energies (two thirds of them of metal halides' closed-shell anions), ωB97M-V is off by a mean of 0.13 eV (2.7%), but that is too few to judge. It gave no value for 1 more. Its mean signed error is -2.0%, and its largest is 0.22 eV. Its differences between related molecules are 17% off, and 5 of the 5 that are clearly not zero have the right sign. The other methods' mean errors are PBE0-D3(BJ) 11.1% on 14, r²SCAN-D4 15.0% on 14, B2GP-PLYP-D3(BJ) 5.4% on 14, CCSD(T) 1.2% on 14.", "On 16 measured thresholds of dissociative ionisation (of halomethanes, three hydrides and three carbonyls), ωB97M-V is off by a mean of 0.25 eV (2.1%), which passes the limit of 3% that was set beforehand, as do its trends. It had no case like this one, so this counts as unchecked.", "Vertical affinities and the other thresholds have no check of their own."], "check_of_the_search": "120 of these molecules, of up to 25 atoms, were drawn at random and calculated again from other starts, with twice the search. Of 63 main-group ones, 59 kept their ionisation energies and adiabatic affinity within 0.05 eV (about 0.5% of an ionisation energy), and in 1 a value changed by over 0.2 eV or only one search found the ion. Of 57 with a transition metal, 54 kept their ionisation energies and adiabatic affinity within 0.05 eV (about 0.5% of an ionisation energy), and in none a value changed by over 0.2 eV or only one search found the ion.", "check_in_a_second_code": "Psi4 1.11 repeated ωB97M-V's single points for 56 small molecules drawn at random, from its own first guess and with no search for the electronic state. Of 99 adiabatic ionisation energies and affinities, 88 agree within 0.02 eV (about 0.2% of an ionisation energy, or 1% of an affinity), and 9 differ by over 0.1 eV. In 8 of those Psi4's total energies are the higher, as they would be if it stopped in a higher state. The median difference is 0.3 meV. ", "doubts": ["Some of these results are doubtful; see the notes after them."], "ionisation": {"vertical_ionisation_energy": {"eV": {"ωB97M-V": 6.68, "PBE0-D3(BJ)": 6.81, "r²SCAN-D4": 6.85, "B2GP-PLYP-D3(BJ)": 6.77, "CCSD(T)": 6.83}, "agreement": "They agree on its sign, and span 0.17 eV (3% of ωB97M-V's).", "of_which_eV": {"spin–orbit": 0.0}}, "adiabatic_ionisation_energy": {"eV": {"ωB97M-V": 6.5, "PBE0-D3(BJ)": 6.54, "r²SCAN-D4": 6.53, "B2GP-PLYP-D3(BJ)": 6.54, "CCSD(T)": 6.57}, "agreement": "They agree on its sign, and span 0.07 eV (1% of ωB97M-V's).", "of_which_eV": {"zero-point": 0.02, "spin–orbit": 0.01}}, "the_ion's_relaxation_from_the_neutral's_structure_in_ωB97M-V_eV": -0.2, "the_orbital_that_is_emptied_in_ωB97M-V": {"percent_on": {"Zr 5s": 57, "Zr 4d": 35, "beyond the free atoms' filled and partly filled shells": 6}, "rms_radius_Å": 1.8, "without_that_electron_it_is_a": "doublet"}}, "attachment": {"vertical_electron_affinity": {"eV": {"ωB97M-V": 0.88, "PBE0-D3(BJ)": 0.71, "r²SCAN-D4": 0.68, "B2GP-PLYP-D3(BJ)": 0.81, "CCSD(T)": 0.99}, "agreement": "They agree on its sign, and span 0.31 eV (35% of ωB97M-V's).", "of_which_eV": {"spin–orbit": 0.0}}, "adiabatic_electron_affinity": {"eV": {"ωB97M-V": 1.03, "PBE0-D3(BJ)": 0.81, "r²SCAN-D4": 0.71, "B2GP-PLYP-D3(BJ)": 0.97, "CCSD(T)": 1.13}, "agreement": "They agree on its sign, and span 0.42 eV (41% of ωB97M-V's).", "of_which_eV": {"zero-point": 0.03, "spin–orbit": 0.01}}, "anion's_vertical_detachment_energy": {"eV": {"ωB97M-V": 1.09, "PBE0-D3(BJ)": 0.88, "r²SCAN-D4": 0.78, "B2GP-PLYP-D3(BJ)": 1.0, "CCSD(T)": 1.16}, "agreement": "They agree on its sign, and span 0.38 eV (35% of ωB97M-V's).", "of_which_eV": {"spin–orbit": 0.01}}, "the_ion's_relaxation_from_the_neutral's_structure_in_ωB97M-V_eV": -0.11, "the_extra_electron's_orbital_in_the_relaxed_anion_in_ωB97M-V": {"percent_on": {"Zr 5s": 65, "Zr 4d": 26, "beyond the free atoms' filled and partly filled shells": 8}, "rms_radius_Å": 2.5, "without_that_electron_it_is_a": "triplet"}}, "breaking": {"a_threshold_is": "The least energy that an electron has to bring, for two parts at rest in their lowest forms. An ion can appear later than that, since no barrier or rate of breaking is calculated, and attachment happens only at the molecule's resonances, which aren't calculated either. A negative threshold means that the step gives out energy. To break a bond into neutrals or an ion pair, an electron usually has to excite the molecule first, which can take several eV more than the energy given. Only the breaks that are listed were calculated, and another, such as one within a ligand or the loss of H2 or HX, may need less.", "breaks": [{"parts": [{"species": "Zr(NH2)", "name": "amidozirconium", "spins": {"Zr(NH2)": "doublet", "Zr(NH2)⁺": "triplet", "Zr(NH2)⁻": "triplet"}, "in_ωB97M-V_eV": {"adiabatic ionisation energy": 6.07, "adiabatic electron affinity": 0.43}}, {"species": "Cl", "name": "chlorine atom", "spins": {"Cl": "doublet", "Cl⁺": "triplet", "Cl⁻": "singlet"}, "in_ωB97M-V_eV": {"adiabatic ionisation energy": 12.99, "adiabatic electron affinity": 3.59}}], "thresholds": [{"bond dissociation energy at 0 K": "ZrCl(NH2) → Zr(NH2) + Cl", "eV": {"ωB97M-V": 5.13, "PBE0-D3(BJ)": 5.35, "r²SCAN-D4": 5.41, "B2GP-PLYP-D3(BJ)": 5.23, "CCSD(T)": 5.03}, "agreement": "They agree on its sign, and span 0.38 eV (7% of ωB97M-V's).", "of_which_eV": {"zero-point": -0.05, "spin–orbit": -0.07}}, {"dissociative ionisation": "e⁻ + ZrCl(NH2) → Zr(NH2)⁺ + Cl + 2 e⁻", "eV": {"ωB97M-V": 11.2, "PBE0-D3(BJ)": 11.23, "r²SCAN-D4": 11.29, "B2GP-PLYP-D3(BJ)": 11.24, "CCSD(T)": 11.26}, "agreement": "They agree on its sign, and span 0.09 eV (1% of ωB97M-V's).", "of_which_eV": {"zero-point": -0.04, "spin–orbit": -0.04}, "dissociation_energy_of_ZrCl(NH2)⁺_into_these_in_ωB97M-V_eV": 4.7}, {"dissociative ionisation": "e⁻ + ZrCl(NH2) → Zr(NH2) + Cl⁺ + 2 e⁻", "eV": {"ωB97M-V": 18.12, "PBE0-D3(BJ)": 18.32, "r²SCAN-D4": 18.44, "B2GP-PLYP-D3(BJ)": 18.12, "CCSD(T)": 17.93}, "agreement": "They agree on its sign, and span 0.51 eV (3% of ωB97M-V's).", "of_which_eV": {"zero-point": -0.05, "spin–orbit": -0.05}, "dissociation_energy_of_ZrCl(NH2)⁺_into_these_in_ωB97M-V_eV": 11.62}, {"dissociative attachment": "e⁻ + ZrCl(NH2) → Zr(NH2)⁻ + Cl", "eV": {"ωB97M-V": 4.7, "PBE0-D3(BJ)": 4.77, "r²SCAN-D4": 4.83, "B2GP-PLYP-D3(BJ)": 4.84, "CCSD(T)": 4.58}, "agreement": "They agree on its sign, and span 0.26 eV (6% of ωB97M-V's).", "of_which_eV": {"zero-point": -0.07, "spin–orbit": -0.04}, "dissociation_energy_of_ZrCl(NH2)⁻_into_these_in_ωB97M-V_eV": 5.73}, {"dissociative attachment": "e⁻ + ZrCl(NH2) → Zr(NH2) + Cl⁻", "eV": {"ωB97M-V": 1.54, "PBE0-D3(BJ)": 1.83, "r²SCAN-D4": 1.84, "B2GP-PLYP-D3(BJ)": 1.72, "CCSD(T)": 1.51}, "agreement": "They agree on its sign, and span 0.33 eV (21% of ωB97M-V's).", "of_which_eV": {"zero-point": -0.05, "spin–orbit": -0.03}, "dissociation_energy_of_ZrCl(NH2)⁻_into_these_in_ωB97M-V_eV": 2.58}, {"ion pair": "e⁻ + ZrCl(NH2) → Zr(NH2)⁺ + Cl⁻ + e⁻", "eV": {"ωB97M-V": 7.61, "PBE0-D3(BJ)": 7.71, "r²SCAN-D4": 7.72, "B2GP-PLYP-D3(BJ)": 7.73, "CCSD(T)": 7.74}, "agreement": "They agree on its sign, and span 0.13 eV (2% of ωB97M-V's).", "of_which_eV": {"zero-point": -0.04, "spin–orbit": 0.0}}]}, {"parts": [{"species": "ZrCl", "name": "zirconium monochloride", "spins": {"ZrCl": "quartet", "ZrCl⁺": "triplet", "ZrCl⁻": "triplet"}, "in_ωB97M-V_eV": {"adiabatic ionisation energy": 6.52, "adiabatic electron affinity": 1.13}}, {"species": "NH2", "name": "amino radical", "spins": {"NH2": "doublet", "NH2⁺": "triplet", "NH2⁻": "singlet"}, "in_ωB97M-V_eV": {"adiabatic ionisation energy": 11.11, "adiabatic electron affinity": 0.67}}], "thresholds": [{"bond dissociation energy at 0 K": "ZrCl(NH2) → ZrCl + NH2", "eV": {"ωB97M-V": 4.46, "PBE0-D3(BJ)": 4.34, "r²SCAN-D4": 4.27, "B2GP-PLYP-D3(BJ)": 4.54, "CCSD(T)": 4.59}, "agreement": "They agree on its sign, and span 0.32 eV (7% of ωB97M-V's).", "of_which_eV": {"zero-point": -0.13, "spin–orbit": 0.0}}, {"dissociative ionisation": "e⁻ + ZrCl(NH2) → ZrCl⁺ + NH2 + 2 e⁻", "eV": {"ωB97M-V": 10.98, "PBE0-D3(BJ)": 10.97, "r²SCAN-D4": 10.94, "B2GP-PLYP-D3(BJ)": 11.0, "CCSD(T)": 11.06}, "agreement": "They agree on its sign, and span 0.12 eV (1% of ωB97M-V's).", "of_which_eV": {"zero-point": -0.13, "spin–orbit": 0.0}, "dissociation_energy_of_ZrCl(NH2)⁺_into_these_in_ωB97M-V_eV": 4.48}, {"dissociative ionisation": "e⁻ + ZrCl(NH2) → ZrCl + NH2⁺ + 2 e⁻", "eV": {"ωB97M-V": 15.56, "PBE0-D3(BJ)": 15.44, "r²SCAN-D4": 15.35, "B2GP-PLYP-D3(BJ)": 15.62, "CCSD(T)": 15.71}, "agreement": "They agree on its sign, and span 0.36 eV (2% of ωB97M-V's).", "of_which_eV": {"zero-point": -0.19, "spin–orbit": 0.0}, "dissociation_energy_of_ZrCl(NH2)⁺_into_these_in_ωB97M-V_eV": 9.06}, {"dissociative attachment": "e⁻ + ZrCl(NH2) → ZrCl⁻ + NH2", "eV": {"ωB97M-V": 3.33, "PBE0-D3(BJ)": 3.4, "r²SCAN-D4": 3.37, "B2GP-PLYP-D3(BJ)": 3.46, "CCSD(T)": 3.29}, "agreement": "They agree on its sign, and span 0.17 eV (5% of ωB97M-V's).", "of_which_eV": {"zero-point": -0.14, "spin–orbit": 0.0}, "dissociation_energy_of_ZrCl(NH2)⁻_into_these_in_ωB97M-V_eV": 4.36}, {"dissociative attachment": "e⁻ + ZrCl(NH2) → ZrCl + NH2⁻", "eV": {"ωB97M-V": 3.79, "PBE0-D3(BJ)": 3.8, "r²SCAN-D4": 3.74, "B2GP-PLYP-D3(BJ)": 3.89, "CCSD(T)": 3.86}, "agreement": "They agree on its sign, and span 0.15 eV (4% of ωB97M-V's).", "of_which_eV": {"zero-point": -0.14, "spin–orbit": 0.0}, "dissociation_energy_of_ZrCl(NH2)⁻_into_these_in_ωB97M-V_eV": 4.82}, {"ion pair": "e⁻ + ZrCl(NH2) → ZrCl⁺ + NH2⁻ + e⁻", "eV": {"ωB97M-V": 10.31, "PBE0-D3(BJ)": 10.43, "r²SCAN-D4": 10.4, "B2GP-PLYP-D3(BJ)": 10.35, "CCSD(T)": 10.34}, "agreement": "They agree on its sign, and span 0.12 eV (1% of ωB97M-V's).", "of_which_eV": {"zero-point": -0.14, "spin–orbit": 0.0}}]}], "notes": ["In ωB97M-V the lowest dissociative ionisation here is e⁻ + ZrCl(NH2) → ZrCl⁺ + NH2 + 2 e⁻, at 10.98 eV. It's the lowest in the other methods too.", "In ωB97M-V the lowest dissociative attachment here is e⁻ + ZrCl(NH2) → Zr(NH2) + Cl⁻, at 1.54 eV. It's the lowest in the other methods too."]}, "structures": [{"species": "ZrCl(NH2)", "spin": "triplet", "⟨S²⟩_in_ωB97M-V": 2.0, "spins_relaxed": ["singlet", "triplet"], "electronic_energies_of_other_low_spins_over_this_one_eV": {"singlet": {"ωB97M-V": 0.02, "PBE0-D3(BJ)": 0.12, "r²SCAN-D4": 0.12, "B2GP-PLYP-D3(BJ)": 0.09, "note": "This is a mixture of spins (⟨S²⟩ is 0.75 in ωB97M-V), so the pure singlet's gap may differ much."}}, "starts_relaxed": {"by the learned potential": 50, "by DFT": 10}, "in_ωB97X-D3(BJ)": {"parts": [{"part": "Zr", "count": 1, "Hirshfeld_charge_e": 0.44, "Hirshfeld_spin": 1.93}, {"part": "Cl", "count": 1, "distances_Å": {"Zr–Cl": 2.371}, "Hirshfeld_charge_e": -0.27, "Hirshfeld_spin": 0.04}, {"part": "NH2", "count": 1, "distances_Å": {"Zr–N": 2.025}, "Hirshfeld_charge_e": -0.17, "Hirshfeld_spin": 0.03}], "angles_degrees": {"Cl–Zr–N": [133]}, "zero_point_energy_eV": 0.677, "harmonic_wavenumbers_cm⁻¹": "92 154 372 415 530 644 1553 3525 3635", "atoms_Å": "Zr 0.000 0.000 0.000; Cl -0.560 -1.384 -1.841; N -1.117 0.888 1.436; H -2.117 0.873 1.589; H -0.699 1.460 2.165"}}, {"species": "ZrCl(NH2)⁺", "spin": "doublet", "⟨S²⟩_in_ωB97M-V": 0.75, "spins_relaxed": ["doublet", "quartet"], "starts_relaxed": {"by the learned potential": 40, "by DFT": 8}, "in_ωB97X-D3(BJ)": {"parts": [{"part": "Zr", "count": 1, "Hirshfeld_charge_e": 1.07, "Hirshfeld_spin": 0.98}, {"part": "Cl", "count": 1, "distances_Å": {"Zr–Cl": 2.264}, "Hirshfeld_charge_e": -0.07, "Hirshfeld_spin": 0.02}, {"part": "NH2", "count": 1, "distances_Å": {"Zr–N": 1.95}, "Hirshfeld_charge_e": 0.0, "Hirshfeld_spin": 0.0}], "angles_degrees": {"Cl–Zr–N": [108]}, "zero_point_energy_eV": 0.695, "harmonic_wavenumbers_cm⁻¹": "118 166 425 494 636 728 1542 3514 3596", "atoms_Å": "Zr 0.000 0.000 0.000; Cl -1.237 -1.217 -1.454; N -1.207 0.758 1.331; H -2.211 0.593 1.302; H -1.000 1.345 2.134"}}, {"species": "ZrCl(NH2)⁻", "spin": "doublet", "⟨S²⟩_in_ωB97M-V": 0.76, "spins_relaxed": ["doublet", "quartet"], "starts_relaxed": {"by the learned potential": 40, "by DFT": 12}, "in_ωB97X-D3(BJ)": {"parts": [{"part": "Zr", "count": 1, "Hirshfeld_charge_e": -0.28, "Hirshfeld_spin": 0.99}, {"part": "Cl", "count": 1, "distances_Å": {"Zr–Cl": 2.445}, "Hirshfeld_charge_e": -0.4, "Hirshfeld_spin": 0.01}, {"part": "NH2", "count": 1, "distances_Å": {"Zr–N": 2.056}, "Hirshfeld_charge_e": -0.32, "Hirshfeld_spin": 0.0}], "angles_degrees": {"Cl–Zr–N": [150]}, "zero_point_energy_eV": 0.645, "harmonic_wavenumbers_cm⁻¹": "73 144 266 322 375 604 1528 3429 3665", "atoms_Å": "Zr 0.000 0.000 0.000; Cl 1.554 -0.803 -1.708; N -0.909 1.547 1.004; H -1.549 1.166 1.706; H -0.949 2.552 1.056"}}], "notes_on_the_results": {"doubts": ["The singlet of ZrCl(NH2) lies too close to its triplet to be sure of its spin.", "The methods disagree on the spin of Zr(NH2): the quartet is lower in PBE0-D3(BJ) and r²SCAN-D4, by up to 0.06 eV. The relaxed Zr(NH2) is taken as the doublet in every method.", "In the reference determinant of B2GP-PLYP-D3(BJ), Zr(NH2) is a mixture of spins (⟨S²⟩ is 0.93, against 0.75 for a pure doublet), which makes B2GP-PLYP-D3(BJ) less sure.", "In the reference determinant of B2GP-PLYP-D3(BJ), Zr(NH2)⁻ is a mixture of spins (⟨S²⟩ is 2.16, against 2.00 for a pure triplet), which makes B2GP-PLYP-D3(BJ) less sure.", "The doublet of ZrCl lies too close to its quartet to be sure of its spin.", "In the reference determinant of B2GP-PLYP-D3(BJ), ZrCl⁻ is a mixture of spins (⟨S²⟩ is 2.22, against 2.00 for a pure triplet), which makes B2GP-PLYP-D3(BJ) less sure."]}, "run_times": ["search over shapes, conformers and spins, with the learned potential OrbMol-v2, 2 runs (4 to 5 atoms): 12 to 26 s each on 4 vCPUs (AMD EPYC).", "ωB97X-D3(BJ) relaxations of a neutral species, with its vibrations, and its single points in four functionals and with spin–orbit coupling, and its ions at that structure, its Hartree–Fock orbitals and its dipole in small fields, in PySCF, 5 runs (1 to 5 atoms): 20 to 1,071 s each on 4 vCPUs (AMD EPYC).", "CCSD(T) in a quadruple-zeta basis, in PySCF, 3 runs (5 atoms): 126 to 985 s each on 8 vCPUs (AMD EPYC, Intel Xeon).", "search over the ions' shapes, conformers and spins, with the learned potential OrbMol-v2, 3 runs (3 to 5 atoms): 16 to 22 s each on 4 vCPUs (AMD EPYC).", "ωB97X-D3(BJ) relaxations of a cation, with its vibrations, and its single points in four functionals and with spin–orbit coupling, in PySCF, 5 runs (1 to 5 atoms): 14 to 388 s each on 4 vCPUs (AMD EPYC, Intel Xeon).", "ωB97X-D3(BJ) relaxations of an anion, with its vibrations, and its single points in four functionals and with spin–orbit coupling, in PySCF, 5 runs (1 to 5 atoms): 13 to 684 s each on 4 vCPUs (AMD EPYC).", "CCSD(T) in a quadruple-zeta basis, in PySCF, 12 runs (1 to 4 atoms): 6 to 284 s each on 4 vCPUs (AMD EPYC, Intel Xeon)."]}